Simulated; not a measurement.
{"material": "amorphous Ge₇Se₅₃Te₄₀", "family": "infrared chalcogenide glasses", "design": {"base": "Se", "second": "Te", "second_percent": 40, "third": "Ge", "third_percent": 7, "fourth": null, "fourth_percent": 0}, "nominal_atomic_percent": {"Ge": 7.0, "Se": 53.0, "Te": 40.0}, "method": "A learned potential (a NEP) made 4 melts of about 100 atoms at 1400 K. The DFT code then cooled them on r²SCAN+rVV10's own forces, from 1200 to 300 K at 14 K/ps under 0.3 GPa, at Γ, with large-core PAW datasets, a cutoff of 300 eV, a smearing of 0.15 eV, steps of 10 fs and a loose convergence of the electrons. It then relaxed the atoms and the volume at 0 K, with its usual datasets. The load was chosen to bring six trial glasses near their measured densities when a learned potential cooled them. So fast a quench leaves more disorder than a real glass has, and the composition may really crystallise or unmix. The DFT code calculated the cells in r²SCAN+rVV10 at Γ, without spin. A cell counts as relaxed if no force is over 0.15 eV/Å. A learned potential proposes how the ions follow a strain or a field, and directions in which it slides are pinned. That can leave one cell's modulus a fifth too high. The moduli are Voigt's averages, an upper bound. Neighbours are counted within 0.4 Å of the sum of their covalent radii but not across four-membered rings, and their means are over the atoms. The mean bond length averages each kind of bond's median. The formation energy is from the elements' crystals, in the same build and at the same cutoff but on their own k-meshes, with no correction. The electrons' responses are plain r²SCAN's. ε∞ and the Born charges are by perturbation theory, on a shifted 2×2×2 mesh. The spectrum is the DFT code's, of independent electrons on a 2×2×2 mesh, with the empty bands raised by HSE06's shift. Tauc's line is fitted where α is 100,000 to 400,000 per cm. The index is at 1550 nm, from that spectrum alone. The index leaves out the defects' absorption, below the Tauc gap or under 0.25 eV in r²SCAN. From that cut up to the foot of the range of Tauc's fit, or to 0.2 eV above the cut if that is higher, ε₂ is capped by a curve of Tauc's form, (1 − cut/E)², which is scaled to meet the spectrum there, so that ε₂ falls to zero with no step. That shape is a choice. The index's standard error holds the cut and the cap still. A nearly gapless cell's index can be a fifth from the others'. In plain r²SCAN the mean gap of the cells is 0.77 eV at Γ, but 0.67 eV on the spectrum's mesh, so a gap at Γ can overstate a cell's band gap.", "check_against_measurements": "None of these values has been checked against measurements.", "density_g_per_cm3": {"mean": 4.945, "standard_error": 0.053, "cells": 4}, "youngs_modulus_gpa": null, "refractive_index": {"mean": 3.475, "standard_error": 0.096, "cells": 4}, "static_dielectric_constant": {"mean": 18.371, "standard_error": 1.855, "cells": 4}, "tauc_gap_ev": {"mean": 0.92, "standard_error": 0.029, "cells": 4}, "mean_coordination": {"mean": 2.25, "standard_error": 0.021, "cells": 4}, "mean_bond_length_angstrom": {"mean": 2.552, "standard_error": 0.008, "cells": 4}, "formation_energy_ev_per_atom": {"mean": 0.04, "standard_error": 0.003, "cells": 4}, "reuss_lower_bound_on_youngs_modulus_gpa": null, "neighbours": {"Ge": {"Se": {"number": 3.107, "median_distance_angstrom": 2.387}, "Te": {"number": 0.893, "median_distance_angstrom": 2.625}}, "Se": {"Ge": {"number": 0.41, "median_distance_angstrom": 2.387}, "Se": {"number": 0.604, "median_distance_angstrom": 2.362}, "Te": {"number": 0.981, "median_distance_angstrom": 2.591}}, "Te": {"Ge": {"number": 0.156, "median_distance_angstrom": 2.625}, "Se": {"number": 1.3, "median_distance_angstrom": 2.591}, "Te": {"number": 0.825, "median_distance_angstrom": 2.804}}}, "spectrum": {"note": "Near and below the gap it includes the defect states that so fast a quench leaves. There one cell's transition can dominate, and so coarse a mesh can exaggerate it.", "photon_energy_ev": [0.4, 0.9, 1.4, 1.9, 2.4, 2.9, 3.4, 3.9], "epsilon_2": [0.0, 0.05, 3.781, 8.152, 11.418, 12.731, 12.081, 9.81]}, "each_cells_hse06_gap_between_levels_at_gamma_ev": [1.119, 1.042, 1.184, 1.182], "hse06_shift_of_the_spectrum_ev": 0.397, "each_cells_refractive_index": [3.523, 3.711, 3.27, 3.381], "notes_on_the_results": {"why_null": "Values of youngs_modulus_gpa and reuss_lower_bound_on_youngs_modulus_gpa that aren't known to be sound are left out.", "remarks": ["HSE06's highest filled and lowest empty levels at Γ may be a defect's.", "HSE06's shift is how much further apart it puts the six levels on each side of the gap, on average, than r²SCAN does.", "Tauc's line is fitted to the cells' mean r²SCAN spectrum of independent electrons, raised by HSE06's shift, where α is 100,000 to 400,000 cm⁻¹.", "The cells that have a spectrum have a mean density of 4.945 g/cm³.", "The index depends on the place and the shape of its cut. With a linear ramp from 0.2 eV below the cut to 0.2 eV above it, in place of the cap, it would be 3.483."]}, "run_times": ["melt and quench on a learned NEP in LAMMPS, and an anneal on PET-MAD-S 1.6, of which only 4 hot melts are used here, 6 runs (100 atoms): 977 to 1,193 s each on 4 vCPUs (AMD EPYC).", "r²SCAN+rVV10 dynamics in the DFT code, for one of a quench's four stages, 16 runs (100 atoms): 188 to 284 s each on one H100.", "r²SCAN+rVV10 relaxation, 4 runs (100 atoms): 148 to 220 s each on 8 vCPUs (AMD EPYC).", "r²SCAN optical spectrum and HSE06 levels in the DFT code, 4 runs (100 atoms): 137 to 565 s each on 16 vCPUs (AMD EPYC, Intel Xeon).", "r²SCAN+rVV10 elastic constants in the DFT code, with the ions' moves proposed by the learned potential PET-MAD-S 1.6, 4 runs (100 atoms): 246 to 605 s each on 16 vCPUs (AMD EPYC, Intel Xeon).", "r²SCAN response to a field in the DFT code, 4 runs (100 atoms): 22 to 28 s each on one H100.", "r²SCAN+rVV10 force constants in the DFT code, along moves proposed by the learned potential PET-MAD-S 1.6, 4 runs (100 atoms): 118 to 205 s each on 16 vCPUs (AMD EPYC, Intel Xeon)."]}